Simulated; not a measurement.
{"fragment": "PH3", "formula": "PH3", "face": "Ru(0001)", "about": "Part of a network of reactions for the thermal atomic layer deposition of Ru on itself. The slab was cut from the crystal at rev-vdW-DF2's lattice (a = 2.711, c = 4.276 Å), and is 6.4 Å thick, with its lowest 50% of atoms held. In rev-vdW-DF2's tests of this slab with Cl, CO and an adatom, a finer k-mesh than the energies' moved an energy of adsorption by up to 0.01 eV (0.5%), a wider cell (where the site was the same) by 0.01 eV (0.6%), and more held layers by 0.07 eV (3.3%), where the percentages are of those energies' mean size.", "method": "Plane-wave PAW DFT. rev-vdW-DF2 made the structures and vibrations, from starts that learned potentials proposed, and r²SCAN+rVV10, optB88-vdW and RPBE are single points on those structures. optB88-vdW is close kin to rev-vdW-DF2, so their agreement shows little, and RPBE has no dispersion, so it binds large fragments too weakly. A star marks what is adsorbed. Each fragment is alone in its cell on a clean face, where a film that grows is crowded and rough. Energies are electronic, with no zero-point energy unless they say so. The slab is Ru64, with its lowest 32 atoms held, in a cell of 1.02 nm² by 22.5 Å, with a dipole correction. Its k-mesh is 2×2 shifted for structures and 3×3 shifted for energies, which are extrapolated from a Gaussian smearing of 0.2 eV. Each energy had a search for lower electronic states. rev-vdW-DF2's also tested for a magnet, and the other methods have spin only where it found one. Free molecules and solids were relaxed in rev-vdW-DF2 too, in cells and meshes of their own, and each method has one cutoff for them and the slab. Atoms count as bonded within 1.22 times the sum of their covalent radii plus 0.1 Å, and hollows of different stacking aren't told apart. Wavenumbers are with the slab held still, so by the reduced mass the stretch of a bond to one of its atoms is too low, by up to about half where that atom is much the lighter.", "search": "The learned potential PET-MAD relaxed 32 starts, which were made by docking it at random sites. It then tried 16 changes to the lowest. Another learned potential relaxed 96 more starts. DFT relaxed 2 of the proposed structures.", "known_errors": ["Against 9 binding energies of H, O and small molecules on Ru, Rh and Ir, derived from measurements, the mean absolute error was 0.33 eV (29% of the mean size) in rev-vdW-DF2, 0.49 (43%) in r²SCAN+rVV10, 0.33 (29%) in optB88-vdW and 0.29 (25%) in RPBE. In rev-vdW-DF2, all of them were too strong. RPBE's error is mostly that of NH₃ and two alkanes, which it binds too weakly or not at all. In rev-vdW-DF2, 7 differences between them of over 0.2 eV (0.61 on average) were 25% off, and 100% had the right sign. So rev-vdW-DF2 missed our pass mark (0.2 eV and 25%, with differences under 50% off and 85% right in sign). Trends between faces are barely tested. No measured case had a halogen, a precursor or a large ligand, or was on Mo or a compound.", "A random 75 early fragments were searched again, about three times as hard and from another seed. In rev-vdW-DF2 that found a state over 0.1 eV lower (3% of a mean formation energy) in 6 of them, by at most 0.8 eV. The larger ones among them had had about 50 to 65 starts on PET-MAD, where later ones have 112."], "first_starts_that_became_something_else_on_PET-MAD": {"3 H* + P*": 9, "PH2* + H*": 6, "PH* + 2 H*": 4}, "adsorption_energy_eV": {"reaction": "PH3(g) → PH3*", "rev-vdW-DF2": -1.64, "r²SCAN+rVV10": -1.85, "optB88-vdW": -1.61, "RPBE": -1.07, "range": "0.78 eV, 51% of their mean size (0.24 eV without RPBE)", "signs": "agree"}, "desorption": {"about": "Whole, by detailed balance with an ideal gas, assuming that every collision sticks with no barrier, on 15 sites a nm². It may react sooner. The adsorbate's atoms vibrate harmonically on a rigid slab, with imaginary modes and those under 50 cm⁻¹ raised to that, which understates the entropy of what is loosely bound.", "°C": [200, 300, 400], "rev-vdW-DF2_zero_point_change_on_adsorbing_eV": 0.09, "free_energy_of_adsorption_at_10_Pa_eV": {"rev-vdW-DF2": [-0.5, -0.28, -0.06], "r²SCAN+rVV10": [-0.71, -0.49, -0.28], "optB88-vdW": [-0.47, -0.25, -0.03], "RPBE": [0.07, 0.29, 0.51]}, "log10_rate_constant_per_s": {"rev-vdW-DF2": [-1.2, 1.6, 3.6], "r²SCAN+rVV10": [-3.4, -0.2, 2.0], "optB88-vdW": [-0.8, 1.9, 3.8], "RPBE": [4.9, 6.6, 7.9], "range": [8.3, 6.8, 5.9], "range_without_RPBE": [2.6, 2.1, 1.8]}}, "in_rev-vdW-DF2": {"bonded": "P to 1 Ru", "bonds_to_the_slab_Å": {"P1–Ru(s)": [2.31]}, "own_bonds_Å": {"P1–H2": 1.42, "P1–H3": 1.42, "P1–H4": 1.42}, "bader_charge_e": 0.15, "bader_charges_e": {"P1": 1.52, "H2": -0.46, "H3": -0.46, "H4": -0.46}, "work_function_eV": {"clean": 5.3, "with_it": 4.69}, "d_band_centre_of_the_bonded_atoms_when_clean_eV": -1.46, "largest_move_of_a_slab_atom_Å": 0.07, "wavenumbers_cm-1": "45 60 63 288 519 521 992 1069 1070 2318 2319 2320", "structure_Å": "P1 0.00 0.00 2.38; H2 -1.05 0.66 3.09; H3 1.09 0.58 3.08; H4 -0.04 -1.24 3.08; Ru(s) 0.00 0.00 0.07"}, "doubts": ["Some of these results are doubtful; see the notes after them."], "notes_on_the_results": {"doubts": ["In DFT 1 of its 2 starts didn't stay whole, and the lowest of those became 3 H* + P*, so this minimum may be a high and short-lived one, whose energy is no guide to how strongly the face binds it."]}, "run_times": ["a search for a fragment's poses with the learned potential PET-MAD (68 atoms): 203 s on 16 vCPUs (AMD EPYC).", "relaxations with a learned potential, and not DFT (68 atoms): 13 s on one shared H100.", "rev-vdW-DF2 relaxation of a slab, 3 runs (64 to 68 atoms): 29 to 175 s each on 16 vCPUs (AMD EPYC).", "rev-vdW-DF2 single point on a slab, with a search for lower electronic states, 3 runs (64 to 68 atoms): 16 to 310 s each on 16 vCPUs (AMD EPYC).", "r²SCAN+rVV10 single point on a slab, with a search for lower electronic states, 2 runs (64 to 68 atoms): 130 to 134 s each on 16 vCPUs (AMD EPYC).", "optB88-vdW single point on a slab, with a search for lower electronic states, 2 runs (64 to 68 atoms): 32 to 66 s each on 16 vCPUs (AMD EPYC).", "RPBE single point on a slab, with a search for lower electronic states, 2 runs (64 to 68 atoms): 24 to 53 s each on 16 vCPUs (AMD EPYC).", "rev-vdW-DF2 force constants of an adsorbate by finite differences in the DFT code (68 atoms): 252 s on 16 vCPUs (AMD EPYC)."]}